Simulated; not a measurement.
{"step": "NH* + O* → OH* + N*", "face": "Rh(100)", "about": "Part of a network of reactions for the thermal atomic layer deposition of Rh on itself. The slab was cut from the crystal at rev-vdW-DF2's lattice (a = 3.811 Å), and is 7.6 Å thick, with its lowest 60% of atoms held. In rev-vdW-DF2 its surface energy is 14% above that of the lowest face that was tried, (111). In rev-vdW-DF2's tests of this slab with Cl, CO and an adatom, a finer k-mesh than the energies' moved an energy of adsorption by up to 0.01 eV (0.6%), a wider cell (where the site was the same) by 0.007 eV (0.4%), and more held layers by 0.02 eV (1.1%), where the percentages are of those energies' mean size.", "method": "Plane-wave PAW DFT in our DFT code. rev-vdW-DF2 made the structures and vibrations, from starts that learned potentials proposed, and r²SCAN+rVV10, optB88-vdW and RPBE are single points on those structures. optB88-vdW is close kin to rev-vdW-DF2, so their agreement shows little, and RPBE has no dispersion, so it binds large fragments too weakly. A star marks what is adsorbed. Each fragment is alone in its cell on a clean face, where a film that grows is crowded and rough. Energies are electronic, with no zero-point energy unless they say so. The slab is Rh80, with its lowest 48 atoms held, in a cell of 1.16 nm² by 22.5 Å, with a dipole correction. Its k-mesh is 2×2 shifted for structures and 3×3 for energies, which are extrapolated from a Gaussian smearing of 0.2 eV. Each energy had a search for lower electronic states. rev-vdW-DF2's also tested for a magnet, and the other methods have spin only where it found one. Wavenumbers are with the slab held still, so by the reduced mass the stretch of a bond to one of its atoms is too low, by up to about half where that atom is much the lighter. Reactants and products are each at their lowest found, and apart, from runs that aren't among those timed here. Atoms count as bonded within 1.22 times the sum of their covalent radii plus 0.1 Å, and hollows of different stacking aren't told apart.", "search": "The learned potential PET-MAD began 18 scans and 40 guesses with the bonds half made, and refined the lowest, which it also tried at 24 other places. Another learned potential climbed from 32 copies of the lowest tops. DFT tried 1 of the lowest paths, and a lower one may exist. Moves between sites and conformers are taken to be faster than the step. One calculator jumped between all these structures, which is the likely cause of any warning on its trajectory's energy.", "known_errors": ["Against 15 barriers of small molecules on Ru, Rh, Ir and NiAl, derived from measurements (three are those of functionals that match molecular beams, one of them RPBE), the mean absolute error was 0.41 eV (46% of the mean size) in rev-vdW-DF2, 0.50 (55%) in r²SCAN+rVV10, 0.35 (39%) in optB88-vdW and 0.16 (18%) in RPBE. On average rev-vdW-DF2 put the 7 from the gas 0.56 eV (77%) too low, the 5 splittings on the surface 0.29 eV (31%) too low and the 3 recombinations 0.28 eV (22%) too high. In rev-vdW-DF2, 29 differences between them of over 0.2 eV (0.87 on average) were 58% off, and 86% had the right sign. So rev-vdW-DF2 missed our pass mark (0.2 eV and 25%, with differences under 50% off and 85% right in sign). RPBE met it. Trends between faces are barely tested. No measured case had a halogen, a precursor or a large ligand, or was on Mo or a silicide.", "A random 162 steps were searched again on PET-MAD alone, about three times as hard and from another seed. In rev-vdW-DF2 its top was over 0.1 eV lower (about 14% of a typical barrier) in 24, and that much higher in 11. Only 10 of the lower ones were converged saddles that lead to the products, and those were at most 0.5 eV lower.", "As a test of the program alone, VASP made r²SCAN+rVV10 single points on the same structures for 1099 steps of smaller fragments without spin. Its barriers differed from our DFT code's by a mean 0.004 eV (0.6% of their mean size), and by at most 0.03."], "outcome": "The top is a saddle that was converged on DFT's forces, with a negative curvature along its mode. DFT relaxations from its two sides gave the structures before and after it. Those could stop at 0.05 eV/Å, so either may be a shelf and no true minimum.", "top_above_the_reactants_eV": {"rev-vdW-DF2": 1.09, "r²SCAN+rVV10": 1.23, "optB88-vdW": 1.07, "RPBE": 0.97, "range": "0.26 eV, 24% of their mean size (0.16 eV without RPBE)"}, "reaction_energy_eV": {"rev-vdW-DF2": 0.17, "r²SCAN+rVV10": 0.21, "optB88-vdW": 0.16, "RPBE": 0.03, "range": "0.18 eV, 126% of their mean size (0.05 eV without RPBE)", "signs": "too near zero to tell"}, "rates": {"about": "By transition-state theory, at kT/h over the highest in free energy of the top and the two sides, with no tunnelling, diffusion or count of equivalent paths. Where two fragments meet, a constant is per site, and is to be multiplied by both coverages. The adsorbate's atoms vibrate harmonically on a rigid slab, with imaginary modes and those under 50 cm⁻¹ raised to that, which understates the entropy of what is loosely bound.", "°C": [200, 300, 400], "forward": {"rev-vdW-DF2_zero_point_change_to_the_top_eV": -0.09, "rev-vdW-DF2_prefactor_over_the_top_at_300_°C_per_s": "2.2e+12", "log10_rate_constant_per_s": {"rev-vdW-DF2": [1.7, 3.5, 4.8], "r²SCAN+rVV10": [0.2, 2.3, 3.8], "optB88-vdW": [1.9, 3.7, 5.0], "RPBE": [3.0, 4.6, 5.7], "range": [2.8, 2.3, 1.9], "range_without_RPBE": [1.7, 1.4, 1.2]}}, "backward": {"rev-vdW-DF2_zero_point_change_to_the_top_eV": -0.09, "rev-vdW-DF2_prefactor_over_the_top_at_300_°C_per_s": "1.6e+12", "log10_rate_constant_per_s": {"rev-vdW-DF2": [3.4, 4.9, 6.0], "r²SCAN+rVV10": [2.3, 4.0, 5.2], "optB88-vdW": [3.5, 5.0, 6.1], "RPBE": [3.2, 4.8, 5.8], "range": [1.2, 1.0, 0.9], "range_without_RPBE": [1.2, 1.0, 0.9]}}}, "in_rev-vdW-DF2": {"apart": {"NH*": "N to 4 Rh", "O*": "O to 4 Rh", "N*": "N to 4 Rh", "OH*": "O to 2 Rh"}, "along_the_path": {"before": {"eV_against_the_top_on_the_structures_mesh": -0.95, "parting_N1–H2_Å": 1.03, "forming_H2–O3_Å": 4.24, "bonded": "N to 4 Rh; O to 2 Rh"}, "top": {"eV_against_the_top_on_the_structures_mesh": 0.0, "parting_N1–H2_Å": 1.2, "forming_H2–O3_Å": 1.3, "bonded": "N to 2 Rh; O to 2 Rh"}, "after": {"eV_against_the_top_on_the_structures_mesh": -0.42, "parting_N1–H2_Å": 2.12, "forming_H2–O3_Å": 0.98, "bonded": "N to 2 Rh; O to 2 Rh"}}, "at_the_top": {"bonds_to_the_slab_Å": {"N1–Rh(s)": [1.86, 1.86], "O3–Rh(s)": [1.97, 1.97]}, "own_bonds_Å": {"N1–H2": 1.2}, "bader_charge_e": -1.06, "bader_charges_e": {"N1": -0.76, "H2": 0.5, "O3": -0.81}, "work_function_eV": {"clean": 5.37, "with_it": 5.51}, "d_band_centre_of_the_bonded_atoms_when_clean_eV": -1.69, "largest_move_of_a_slab_atom_Å": 0.15, "wavenumbers_cm-1": "1086i 238 379 473 524 553 608 1119 1438", "structure_Å": "N1 0.00 0.00 1.34; H2 -1.13 0.00 1.76; O3 -2.39 0.00 1.47; Rh(s) 0.23 1.40 0.14; Rh(s) 0.23 -1.40 0.14; Rh(s) -2.53 1.41 0.10; Rh(s) -2.53 -1.41 0.10"}}, "run_times": ["a search for a fragment's poses with the learned potential PET-MAD (82 atoms): 207 s on 16 vCPUs (Intel Xeon).", "a search for a step's saddles with the learned potential PET-MAD (83 atoms): 944 s on 16 vCPUs (Intel Xeon).", "rev-vdW-DF2 search for a saddle and its ends in our DFT code, with the learned potential PET-MAD choosing the steps (83 atoms): 558 s on 16 vCPUs (AMD EPYC).", "rev-vdW-DF2 relaxation of a slab in our DFT code (80 atoms): 67 s on 16 vCPUs (Intel Xeon).", "rev-vdW-DF2 single point on a slab in our DFT code, with a search for lower electronic states, 3 runs (80 to 83 atoms): 26 to 531 s each on 16 vCPUs (AMD EPYC).", "r²SCAN+rVV10 single point on a slab in our DFT code, with a search for lower electronic states, 2 runs (80 to 83 atoms): 309 to 570 s each on 16 vCPUs (Intel Xeon).", "optB88-vdW single point on a slab in our DFT code, with a search for lower electronic states, 2 runs (80 to 83 atoms): 98 to 99 s each on 16 vCPUs (Intel Xeon).", "RPBE single point on a slab in our DFT code, with a search for lower electronic states, 2 runs (80 to 83 atoms): 41 to 129 s each on 16 vCPUs (Intel Xeon).", "searches for saddles and their ends with a learned potential, and not DFT (83 atoms): 16 s on one shared H100.", "rev-vdW-DF2 force constants of an adsorbate by finite differences in our DFT code (83 atoms): 359 s on 16 vCPUs (AMD EPYC)."]}